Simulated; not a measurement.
{"formula": "LaMg4Ag5", "space_group": "P4/mmm", "property": "plasma frequency and Fermi velocity", "method": {"name": "r²SCAN", "program": "The DFT code and BoltzTraP2 26.3.1", "known_error": "In our tests on 28 metals, its plasma frequencies missed the measured ones by 13% in the median and were mostly too high, most of all in the magnets Fe and FeSn, at 1.7 and 2.6 times the measured."}, "notes": ["BoltzTraP2 interpolated the bands from 675 irreducible k-points. The sums over the Fermi surface are at 300 K, without spin–orbit coupling. The plasma frequency is Drude's, unscreened. All electrons are taken to have one mean free path λ, which isn't calculated. Correlations that make electrons heavier are left out."], "values": {"plasma_frequency_eV": 5.93, "rms_fermi_velocity_1e5_m_per_s": 7.57, "resistivity_times_mean_free_path_1e-16_ohm_m2": 11.5, "lowest_plasma_frequency_eV": 4.7, "highest_plasma_frequency_eV": 6.46, "resistivity_times_mean_free_path_along_best_axis_1e-16_ohm_m2": 9.87, "resistivity_times_mean_free_path_along_worst_axis_1e-16_ohm_m2": 17.0}, "structure": {"cell": {"a": 3.358, "c": 17.459}, "sites": [["La", "1a", 0, 0, 0], ["Mg", "2g", 0, 0, 0.2215], ["Mg", "2g", 0, 0, 0.4078], ["Ag", "1d", 0.5, 0.5, 0.5], ["Ag", "2h", 0.5, 0.5, 0.1323], ["Ag", "2h", 0.5, 0.5, 0.3158]], "relaxed_in": "r²SCAN", "starting_structure": "a calculated one from the Alexandria database"}, "ground_state": {"method": "r²SCAN", "program": "dft", "energy_above_hull_meV_per_atom": 42, "magnetic_order": "none"}, "notes_on_the_results": {"notes": ["The plasma frequency is 6.46 eV in the ab plane and 4.70 along c, with a root mean square of 5.93. On their own k-mesh, these sums have 0.46 states per eV and atom at the Fermi level.", "The resistivity times λ is 9.87 × 10⁻¹⁶ Ω m² in the ab plane and 17.0 along c, with a harmonic mean of 11.5."]}, "run_times": {"this_property": ["r²SCAN single point with band energies (10 atoms, 288 k-points, bands at 56 k-points): 17 s on 4 vCPUs (AMD EPYC).", "r²SCAN single point with band energies, 6 runs (10 atoms, 288 k-points): from 9 s (bands at 126 k-points) to 20 s (bands at 320 k-points) on 16 vCPUs (AMD EPYC), summing to 1.7 min.", "BoltzTraP2, band interpolation and Boltzmann transport, 4 runs (10 atoms): from 10 s (9 bands, 56 irreducible k-points) to 17 s (8 bands, 675 irreducible k-points) on 4 vCPUs (Intel Xeon), summing to 51 s.", "Together these used 32 vCPU-minutes."]}}